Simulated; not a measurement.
{"formula": "Ca2AgZnF8", "space_group": "P-1", "property": "effective masses", "method": {"name": "r²SCAN without spin–orbit coupling or phonons, as the bare bands' conductivity masses, averaged over each edge's carriers at 300 K", "program": "The DFT code and BoltzTraP2 26.3.1", "known_error": "We have no test on magnets or on bands as narrow as its electrons' and holes', whose masses depend strongly on the functional, and whose real carriers often hop as small polarons."}, "notes": ["A carrier's mass is the harmonic mean over directions.", "The distance to the next band is the least at one k-point, among the states within 0.1 eV of the edge.", "A density-of-states mass is that of one band with both spins which would hold as many carriers.", "The moments are held in their order, which a real crystal may have lost at 300 K. Another order, even of nearly the same energy, can halve or double a heavy mass.", "Values are capped at 50 mₑ. A heavier mass is only rough, and the interpolation's noise can make it far too light.", "Coordinates of k are in the reciprocal axes of the conventional cell.", "The remaining notes are on the crystal's structure and ground state.", "r²SCAN can choose the wrong magnetic order, or give one to a crystal that really has none."], "caution": "Some of these results are doubtful; see the notes after them.", "values": {"electron_mass_mₑ": 16, "electron_masses_by_direction_mₑ": {"at 2° from [1−10]": 6.0, "at 17° from [110]": "over 50", "at 6° from c": "over 50"}, "electron_density_of_states_mass_mₑ": 14, "effective_density_of_conduction_states_at_300_K_per_cm3": 1.3e+21, "conduction_bottom_at": "zone-boundary point k = (0.5, 0.5, 0.5)", "distance_to_the_next_conduction_band_of_its_spin_eV": 3.45, "distance_to_the_conduction_bottom_of_the_other_spin_eV": 3.43, "hole_mass_mₑ": 11, "hole_masses_by_direction_mₑ": {"at 6° from [1−10]": 4.5, "at 5° from [11−1]": 18, "at 15° from [111]": "over 50"}, "hole_density_of_states_mass_mₑ": 11, "effective_density_of_valence_states_at_300_K_per_cm3": 8.6e+20, "valence_top_at": "zone-boundary point k = (0.5, 0, 0)", "distance_to_the_next_valence_band_of_its_spin_eV": 0.5, "distance_to_the_valence_top_of_the_other_spin_eV": 0.24}, "structure": {"cell": {"a": 3.898, "b": 5.313, "c": 7.666, "alpha": 83.89, "beta": 89.34, "gamma": 83.41}, "sites": [["Ag", "1a", 0, 0, 0], ["Ca", "2i", 0.4995, 0.497, 0.2573], ["Zn", "1b", 0, 0, 0.5], ["F", "2i", 0.0469, 0.2468, 0.2914], ["F", "2i", 0.0508, 0.2421, 0.764], ["F", "2i", 0.4315, 0.7643, 0.4766], ["F", "2i", 0.4462, 0.7456, 0.9798]], "relaxed_in": "r²SCAN", "starting_structure": "a calculated one from the Alexandria database"}, "ground_state": {"method": "r²SCAN", "program": "dft", "energy_above_hull_meV_per_atom": 54, "magnetic_order": "ferromagnetic", "kind_of_order_is_decided_in_this_method": false}, "notes_on_the_results": {"notes": ["Electrons, whose edge lies at the zone-boundary point k = (0.5, 0.5, 0.5): 5.95 mₑ at 2° from [1−10], 74 at 17° from [110] and 310 at 6° from c, with a harmonic mean of 16.2. Their density-of-states mass, that of one band with both spins which would hold as many carriers as all their valleys do, is 13.8 mₑ. At the edge's own wavevector, the next band of its spin lies 6.25 eV higher. Among the states within 0.1 eV of the edge, that vertical distance falls to about 3.45 eV. The other spin's edge lies about 3.43 eV higher.", "Holes, whose edge lies at the zone-boundary point k = (0.5, 0, 0): 4.47 mₑ at 6° from [1−10], 18.1 at 5° from [11−1] and 160 at 15° from [111], with a harmonic mean of 10.5. Their density-of-states mass, that of one band with both spins which would hold as many carriers as all their valleys do, is 10.5 mₑ. At the edge's own wavevector, the next band of its spin lies 0.65 eV lower. Among the states within 0.1 eV of the edge, that vertical distance falls to about 0.50 eV. The other spin's edge lies about 0.24 eV lower.", "The gap of these bands, 1.30 eV, is well under HSE06's, 3.04, so their edges may be other states than the real ones, or have other shapes.", "The remaining notes are on the crystal's structure and ground state.", "The magnetic order is undecided, since the lowest states are too close to rank with confidence.", "The gap depends on the order: in r²SCAN and on the same k-points, another state, with opposed spins and no net moment, has a gap that is 0.09 eV wider.", "Without a U, the gap in r²SCAN of a compound with moments on an open d shell can be several times too narrow."]}, "run_times": {"this_property": ["r²SCAN single point with band energies, 5 runs (12 atoms, 240 k-points, spin-polarised): from 15 s (bands at 1 k-point) to 38 s (bands at 299 k-points) on 16 vCPUs, summing to 2.1 min.", "BoltzTraP2, band interpolation and Boltzmann transport (12 atoms, 3 bands, 449 irreducible k-points): 4 s on 4 vCPUs (Intel Xeon).", "Together these used 34 vCPU-minutes."]}}